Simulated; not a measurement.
{"formula": "PbCeAuTe3", "space_group": "P2_1/m", "property": "magnetic ordering temperature, exchange couplings and magnons", "method": {"name": "r²SCAN linear response, with a classical Monte Carlo", "program": "The DFT code and UppASD 6.0.2", "known_error": "Our tests had too few crystals with such spins to give its error."}, "notes": ["These values belong to the calculated collinear order, which may well not be the real one, and another order would have others.", "The spins are turned slightly, with all the electrons free to relax, and the energy is mapped on E = −Σ J e·e over pairs of unit vectors, so a positive J favours parallel spins.", "The response is on a k-mesh of 40 points, with 252 empty bands and a smearing of 0.05 eV.", "The Curie–Weiss temperature is much rougher than an ordering temperature, and can have the wrong sign where couplings compete.", "With the same couplings, quantum spins S would have mean-field and Curie–Weiss temperatures (S + 1)/S times as large as these classical ones.", "The remaining notes are on the crystal's structure and ground state.", "r²SCAN leaves the 4f electron of trivalent Ce at the Fermi level, which can make an insulator a metal. A partly filled 4f shell has several states in r²SCAN, and a calculation can end in one that is up to 0.1 eV per atom above the lowest.", "The ground state's band edges weren't searched for again with spin–orbit coupling, so its gap with that may be too wide. The ground state's two gaps alone don't show whether spin–orbit coupling has inverted the bands.", "Beside the open 4f shell of trivalent Ce, Eu or Yb, the gap in r²SCAN+rVV10 usually opens at the 4f levels, and was 4 to 8 times too narrow in our tests on five oxides.", "With spin–orbit coupling a gap in r²SCAN+rVV10 is usually too narrow, unless the bands are inverted, so it needn't be nearer the real one than the gap without.", "r²SCAN+rVV10 can choose the wrong magnetic order, or give one to a crystal that really has none."], "caution": "Some of these results are doubtful; see the notes after them.", "structure": {"cell": {"a": 4.372, "b": 11.496, "c": 7.689, "beta": 106.09}, "sites": [["Pb", "2e", 0.2063, 0.25, 0.4598], ["Ce", "2a", 0, 0, 0], ["Au", "2e", 0.5096, 0.25, 0.0585], ["Te", "2e", 0.9018, 0.25, 0.8151], ["Te", "4f", 0.3537, 0.5644, 0.7011]], "relaxed_in": "r²SCAN+rVV10", "starting_structure": "a calculated one from the Open Quantum Materials Database"}, "values": {"neel_temperature_K": null}, "ground_state": {"method": "r²SCAN+rVV10", "program": "dft", "energy_above_hull_meV_per_atom": 64, "magnetic_order": "antiferromagnetic", "kind_of_order_is_decided_in_this_method": false}, "notes_on_the_results": {"notes": ["Because of the f moments of Ce, none of the figures below is given as a value.", "In this calculation it is an insulator, with a gap of 0.38 eV. That is judged on a k-mesh, between whose points so narrow a gap may close. Its spins are Ce 1.01 μB, with what they induce around them. Spin–orbit coupling is left out, and the functional describes the f moments of Ce badly, so what follows may be far from the truth.", "The chief couplings in meV, each with the first atom's number of such neighbours and how their spins lie: Ce–Ce −0.27 (2 at 4.37 Å, opposed), −0.41 (2 at 5.75 Å, opposed), +0.02 (4 at 7.22 Å, parallel), −0.04 (2 at 8.74 Å, parallel), −0.03 (4 at 10.46 Å, opposed).", "All of one atom's couplings add up to: Ce +1.40 meV. In such a sum each counts as positive where it favours this order. The model fades them out between 7 and 14 Å, and each sum is of the faded ones, though the chief couplings are given whole. In the model, parallel spins lie 1.5 meV per spin above this order, with the structure held.", "In the model this order is stable against every small turn, so no spiral, canting or other order lies lower.", "In a classical Monte Carlo (UppASD) it orders at 2.7 K, against 5.4 K in mean field. In one direction its order has next to no stiffness, since its layers or chains are hardly coupled or since couplings cancel, and a lone layer or chain of such spins never quite orders. So the Monte Carlo's figure is only an estimate: the temperature at which the order spreads across the finite sample that was simulated, or across one of its layers. Whether and where the real crystal orders would depend on its anisotropy and on quantum fluctuations, which are left out. The Curie–Weiss temperature is −5.9 K for these classical spins.", "Magnons, by UppASD's linear spin-wave theory without anisotropy: their band is 3.0 meV wide, and long waves travel at 1.9 km/s in the fastest direction and 0.21 in the slowest.", "In our tests this response put near neighbours' couplings up to about 4 meV too far in favour of the order that it started from. With couplings as weak as these, that can decide whether the order is stable, and raise its temperature and its magnons' energies and speeds.", "The remaining notes are on the crystal's structure and ground state.", "The crystal's relaxation began in space group Cmcm with 12 atoms in the primitive cell, and didn't keep that symmetry.", "The magnetic order is undecided, since the states that were compared may fill their orbitals differently.", "An earlier run with moments ended about 20 meV per atom below the ground state that is given, in a state of the electrons that the final runs didn't find again. So the crystal's energy is probably too high by about that, and the differences between its magnetic orders are in doubt."]}, "run_times": {"this_property": ["r²SCAN single point (24 atoms, 20 k-points, spin-polarised, light settings): 2.5 min on 16 vCPUs (AMD EPYC).", "r²SCAN single point with exchange couplings (24 atoms, 40 k-points, spin-polarised): 6.9 min on 32 vCPUs (AMD EPYC).", "UppASD, classical Heisenberg Monte Carlo temperature scan with the model's ground state and spin waves (4 spins and 116 couplings per cell, supercells of some thousands of spins): 25 s on 16 vCPUs (AMD EPYC).", "Together these used 4.5 vCPU-hours."]}}